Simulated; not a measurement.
{"formula": "AgPdF4", "space_group": "P2_1/c", "property": "electric field gradients and quadrupole couplings", "method": {"name": "r²SCAN", "program": "dft", "known_error": "In our tests on 74 crystals, none a known magnet or with a U, 83 quadrupole couplings lay typically 10% from the measured ones, but small ones can be far off, and in four salts with nearly degenerate d orbitals Fe's Mössbauer splittings were mostly 1.6 to 3 times too large."}, "notes": ["The gradients are for atoms at rest. Vzz is the tensor's principal value of largest size. A site's number counts its element's sites in the structure's order.", "The gradients are those of the magnetic state, whose order, uneven filling of the orbitals or slight distortion can give a site a gradient or an asymmetry that the structure's symmetry forbids. Where it makes a site's atoms differ, the largest is given.", "The remaining notes are on the crystal's structure and ground state.", "r²SCAN can choose the wrong magnetic order, or give one to a crystal that really has none."], "caution": "Some of these results are doubtful; see the notes after them.", "structure": {"cell": {"a": 5.603, "b": 5.317, "c": 5.481, "beta": 97.32}, "sites": [["Ag", "2a", 0, 0, 0], ["Pd", "2d", 0.5, 0, 0.5], ["F", "4e", 0.1868, 0.1507, 0.3917], ["F", "4e", 0.3689, 0.8068, 0.8085]], "relaxed_in": "r²SCAN", "starting_structure": "a calculated one from the Alexandria database"}, "values": {"sites": {"Ag": {"Vzz_1e21_V_per_m2": 5.86, "asymmetry": 0.88, "Vzz_axis": "at 72° to its shortest bond (to F)"}, "Pd": {"Vzz_1e21_V_per_m2": null}, "F1": {"Vzz_1e21_V_per_m2": 18.2, "asymmetry": 0.38}, "F2": {"Vzz_1e21_V_per_m2": 15.2, "asymmetry": 0.56}}}, "ground_state": {"method": "r²SCAN", "program": "dft", "energy_above_hull_meV_per_atom": 11, "magnetic_order": "antiferromagnetic"}, "notes_on_the_results": {"notes": ["In 10²¹ V/m², Vzz comes out as −8.72 (asymmetry 0.75) at Pd. That isn't given as a value, since it's what is left of large parts that cancel, on which our codes have disagreed.", "By Löwdin's projections, Ag's d orbitals hold 9.84 electrons, and dxy + dx²−y² − (dxz + dyz)/2 − dz² is −0.04, with z along the axis of Vzz. These counts move charge from anions to cations, so they compare only between sites with like neighbours, and to about 0.03 electron. A positive imbalance makes Vzz more positive, but uneven p orbitals, which aren't counted, often outweigh it.", "Where the asymmetry is near 1, Vzz's sign and axis say little.", "The remaining notes are on the crystal's structure and ground state.", "The crystal's relaxation moved far from the starting structure.", "Started from a learned potential's guess instead, DFT relaxes the crystal into another form, with space group P2_1/c and 13.39 Å³ per atom, which is 6 meV per atom lower, and which the energy above the hull doesn't count.", "Without a U, the gap in r²SCAN of a compound with moments on an open d shell can be several times too narrow."]}, "run_times": {"this_property": ["r²SCAN single point with electric field gradients (24 atoms, 294 k-points, spin-polarised): 53 s on 16 vCPUs (AMD EPYC).", "r²SCAN single point (24 atoms, 294 k-points, spin-polarised): 77 s on 16 vCPUs (AMD EPYC).", "Together these used 35 vCPU-minutes."]}}